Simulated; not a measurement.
{"formula": "Hf3VC2As2", "space_group": "P3m1", "property": "relaxed structure and formation energy", "method": {"name": "r²SCAN", "program": "dft", "known_error": "On magnetic metals in our tests, it missed measured formation enthalpies by 0.08 eV per atom and volumes by 2% on average. Its competing phases and elements may have used any of our builds. Put on one zero, their energies agreed within 0.13 meV per atom in nine of ten, but about one magnetic run in fifty ended in another state."}, "notes": ["A learned potential took the relaxation's first steps, and DFT finished it. No distortion of lower symmetry was looked for, except any that an order of spins or orbitals brings, so the crystal may be unstable against one.", "The values with spin–orbit coupling rest on a further run, with no atom moved and the spins started along c. All the others leave it out.", "The hull is built from a list of measured and predicted phases of these elements, in the same method. Most of those were relaxed by a learned potential and then loosely by DFT, which in a few left the potential's cell as it was.", "In our tests the cohesive energies of 22 transition metals missed by 0.4 eV per atom on average, and a compound carries its elements' errors in proportion.", "The states at the Fermi level are averaged over about 0.1 eV.", "A label such as Hf1 counts that element's sites, in the structure's order.", "Our list of phases has no other structure of this formula, so none was compared.", "A non-collinear magnetic order, of which none was calculated, may be lower.", "r²SCAN can give a metal moments that are too large, or that the real one lacks, and can choose the wrong order."], "caution": "Some of these results are doubtful; see the notes after them.", "values": {"formation_energy_eV_per_atom": -0.948, "energy_above_hull_meV_per_atom": 55, "cohesive_energy_eV_per_atom": 6.54, "band_gap_eV": 0.0, "states_at_fermi_level_per_eV_per_atom": 0.39, "unenhanced_sommerfeld_coefficient_mJ_per_K2_per_mol_of_atoms": 0.91, "density_g_per_cm3": 10.62, "volume_Å3_per_atom": 14.86, "magnetic_order": "antiferromagnetic", "kind_of_order_is_decided_in_this_method": true, "net_moment_μB_per_formula_unit": 0.0, "formation_energy_with_spin_orbit_eV_per_atom": -0.949, "band_gap_with_spin_orbit_eV": 0.0, "states_at_fermi_level_with_spin_orbit_per_eV_per_atom": 0.39, "dimensions_of_bonding": 3, "is_polar": true, "nearest_neighbours_Å": {"V–C": 2.21, "Hf–C": 2.28, "V–As": 2.55, "Hf–As": 2.7}, "neighbours": {"Hf1": "3 C at 2.28 Å, 3 As at 2.72 Å, 3 V at 2.96 Å and 7 Hf (6 at 3.37 and 1 at 3.77 Å) [HfC₃As₃ octahedron, angles 77 to 96°]", "Hf2": "3 C at 2.31 Å, 3 As at 2.70 Å and 10 Hf (3 at 3.17, 6 at 3.37 and 1 at 3.77 Å) [HfC₃As₃ octahedron, angles 77 to 94°]", "Hf3": "3 C at 2.32 Å, 3 As at 2.73 Å, 9 Hf (3 at 3.17 and 6 at 3.37 Å) and 1 V at 3.55 Å [HfC₃As₃ octahedron, angles 76 to 95°]", "V": "3 C at 2.21 Å, 3 As at 2.55 Å, 4 Hf (3 at 2.96 and 1 at 3.55 Å) and 6 V at 3.37 Å [VC₃As₃ octahedron, angles 83 to 99°]", "C1": "6 Hf (3 at 2.31 and 3 at 2.32 Å)", "C2": "3 V at 2.21 Å and 3 Hf at 2.28 Å", "As1": "3 V at 2.55 Å and 3 Hf at 2.73 Å", "As2": "6 Hf (3 at 2.70 and 3 at 2.72 Å)"}, "lowest_mixture_of_other_formulas": [{"formula": "Hf3C2As", "space_group": "P6_3/mmc", "share_of_atoms": 0.438, "formation_energy_eV_per_atom": -1.114, "structure_is_from": "OQMD"}, {"formula": "HfAs", "space_group": "P6_3/mmc", "share_of_atoms": 0.271, "formation_energy_eV_per_atom": -1.151, "structure_is_from": "the Materials Project"}, {"formula": "V6C5", "space_group": "P3_112", "share_of_atoms": 0.229, "formation_energy_eV_per_atom": -0.662, "structure_is_from": "the Materials Project"}, {"formula": "HfAs2", "space_group": "Pnma", "share_of_atoms": 0.062, "formation_energy_eV_per_atom": -0.842, "structure_is_from": "the Materials Project"}], "energy_above_that_mixture_meV_per_atom": 55}, "structure": {"cell": {"a": 3.375, "c": 12.049}, "sites": [["Hf", "1a", 0, 0, 0], ["Hf", "1a", 0, 0, 0.3133], ["Hf", "1b", "1/3", "2/3", 0.5204], ["V", "1b", "1/3", "2/3", 0.8154], ["C", "1c", "2/3", "1/3", 0.4166], ["C", "1c", "2/3", "1/3", 0.9025], ["As", "1a", 0, 0, 0.6793], ["As", "1b", "1/3", "2/3", 0.1577]], "relaxed_in": "r²SCAN", "before_relaxation": {"source": "a calculated one from the Open Quantum Materials Database", "space_group": "P3m1", "cell": {"a": 3.342, "c": 12.288}, "sites": [["Hf", "1a", 0, 0, 0], ["Hf", "1a", 0, 0, 0.319], ["Hf", "1b", "1/3", "2/3", 0.5224], ["V", "1b", "1/3", "2/3", 0.8201], ["C", "1c", "2/3", "1/3", 0.4202], ["C", "1c", "2/3", "1/3", 0.9014], ["As", "1a", 0, 0, 0.684], ["As", "1b", "1/3", "2/3", 0.1602]]}}, "notes_on_the_results": {"notes": ["Through its 3 C and 3 As, Hf1 shares a face with 1 Hf, edges with 6 Hf and 3 V, and corners with 6 Hf (Hf–As–Hf 138°) and 3 V. Through its 3 C and 3 As, Hf2 shares a face with 1 Hf, edges with 9 Hf, and corners with 9 Hf (Hf–C/As–Hf 138 to 180°). Through its 3 C and 3 As, Hf3 shares a face with 1 V, edges with 9 Hf, and corners with 3 Hf (Hf–C–Hf 180°) and 6 V. Through its 3 C and 3 As, V shares a face with 1 Hf, edges with 3 Hf and 6 V, and corners with 9 Hf.", "The formation energy is relative to hcp Hf, bcc V, graphite and black As (not its usual form).", "In its magnetic order, a distortion strains the crystal by up to 0.2% and shifts atoms by up to 0.01 Å, which is averaged out in the structure that is given."]}, "run_times": {"relaxation_and_ground_state": ["The learned potential PET-OMat, first guess at the structure, which DFT may not use (8 atoms): 10 s on 4 vCPUs (AMD EPYC).", "r²SCAN single point, 8 runs (8 atoms): from 10 s (324 k-points, light settings) to 30 s (576 k-points, spin-polarised, light settings) on 4 vCPUs (AMD EPYC), summing to 2.6 min.", "r²SCAN single point, 8 runs (spin-polarised): from 17 s (8 atoms, 900 k-points) to 81 s (32 atoms, 144 k-points, light settings) on 16 vCPUs (AMD EPYC), summing to 4.1 min.", "r²SCAN relaxation (8 atoms, 363 k-points, 5 steps): 25 s on 4 vCPUs (AMD EPYC).", "r²SCAN relaxation, 2 runs (spin-polarised): 23 s (8 atoms, 363 k-points, 6 steps) and 63 s (16 atoms, 160 k-points, 5 steps) on 16 vCPUs (AMD EPYC).", "r²SCAN single point with band energies (16 atoms, 360 k-points, bands at 260 k-points, spin-polarised): 2.0 min on 16 vCPUs (AMD EPYC).", "r²SCAN single point with density of states (16 atoms, 108 k-points, 864-point k-mesh for the density of states, spin-polarised): 70 s on 16 vCPUs (AMD EPYC).", "r²SCAN+SOC single point with density of states (16 atoms, 108 k-points, 864-point k-mesh for the density of states): 2.7 min on 16 vCPUs (AMD EPYC).", "Together these used 3.3 vCPU-hours."]}}